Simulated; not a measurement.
{"formula": "BaTe2", "space_group": "I4/mcm", "property": "point defect", "of": {"defect": "interstitial H"}, "method": {"name": "HSE06 supercell at one k-point, with the atoms held where r²SCAN+rVV10 left them after a search in PBEsol, and corrected for its size", "program": "VASP 6.6.1, with our DFT code for the band gap and the permittivities, and pydefect 0.10.1 for the correction", "known_error": "This sort of defect wasn't checked systematically, but donors' levels deeper than 0.1 eV were 0.3 eV from measured ones on average, and anion vacancies' 0.5 eV."}, "notes": ["Charges from +1 to −1 were calculated, in a supercell of 48 atoms whose images lie 13.5 Å apart. There, at one mean-value k-point, away from Γ, VASP relaxed eleven defect structures with PBEsol, and then, with r²SCAN+rVV10, the best at each charge that the defect held. A relaxation stops, often at its first step in the second functional, once it is predicted to gain under 4 meV more in the first or 8 meV in the second, and that gain is counted. One that runs out of steps may have up to 50 meV left. The size correction (after Kumagai and Oba) uses a static permittivity of 9.6 to 11.8 by axis.", "Only the nearest neighbours are listed, so longer bonds may be left out.", "The remaining notes are on the crystal's structure and ground state.", "Without spin–orbit coupling, a narrow gap in r²SCAN+rVV10 of a compound of Sb, Te, Hg or Tl can be too wide as well as too narrow."], "caution": "The crystal's structure or ground state is in some doubt; see the notes after the results.", "values": {"host_band_gap_eV": 1.12, "stable_charges": [1, -1], "further_charges_may_be_stable": true, "transition_levels": [{"charges": "+1/-1", "above_valence_band_eV": 0.35, "below_conduction_band_eV": 0.77}]}, "structure": {"cell": {"a": 7.204, "c": 8.925}, "sites": [["Ba", "4a", 0, 0, 0.25], ["Te", "8h", 0.1368, 0.6368, 0]], "relaxed_in": "r²SCAN+rVV10", "starting_structure": "a calculated one from the Materials Project"}, "ground_state": {"method": "r²SCAN+rVV10", "program": "our DFT code", "energy_above_hull_meV_per_atom": 0, "magnetic_order": "none"}, "notes_on_the_results": {"notes": ["VASP then ran HSE06 on three of the defect's structures and on the perfect cell, with the atoms held. Those are the states that were stable in r²SCAN or might become so, and the hybrid hasn't tested any other charge. The valence-band top is the perfect cell's highest level, moved by r²SCAN's step from its k-point to the true top, and the gap of 1.1 eV is HSE06's by our DFT code. These values leave out spin–orbit coupling, which narrows the ground state's gap by 0.05 eV.", "As the Fermi level rises through the gap, the defect's charge goes from +1 to −1. (+1/−1) lies 0.35 eV above the valence-band top and 0.77 eV below the conduction-band bottom. It takes more than one electron at once, but there the charge 0 lies 0.08 eV higher, so near that a negative U isn't shown.", "Counting from the valence-band top, the study from r²SCAN+rVV10's energies, in the same gap, has (+1/−1) at 0.28 eV.", "At a charge of +1, it has 1 Te at 1.69 Å. At a charge of −1, it has 1 Te at 1.77 Å.", "The remaining notes are on the crystal's structure and ground state.", "Learned potentials relaxed some other structures of this formula and put them higher, and DFT didn't calculate them, so one may still be lower."]}, "run_times": {"this_property": ["Our DFT code, r²SCAN single point, 2 runs (6 atoms): 7 s (75 k-points) and 7 s (192 k-points) on 4 vCPUs (AMD EPYC).", "Our DFT code, r²SCAN single point with band energies, 3 runs (6 atoms, 5×5×5 k-mesh): from 7 s (bands at 11 k-points) to 12 s (bands at 59 k-points) on 4 vCPUs (AMD EPYC), summing to 27 s.", "Our DFT code, HSE06 single point with band energies (6 atoms, 75 k-points, bands at 5 k-points): 80 s on 16 vCPUs (AMD EPYC).", "Our DFT code, r²SCAN DFPT Γ-point phonons, permittivity and Born charges with their ground state (6 atoms, 75 k-points, 7×7×7 k-mesh for the density and further k-points of its own for the field's response): 44 s on 16 vCPUs (AMD EPYC).", "pydefect, finite-size charge corrections, 13 runs: 2 to 3 s each on 4 vCPUs, summing to 29 s.", "Its runs, timed or not, include those on the perfect crystal, and the semilocal search for the defect's structures."]}}